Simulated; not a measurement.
{"formula": "Cu2ZnSiSeS3", "space_group": "Cm", "property": "elastic stiffness", "method": {"name": "r²SCAN, from the stresses under strains of about 1% with the atoms relaxed, at 0 K", "program": "dft", "known_error": "In our tests of r²SCAN on semiconductors and insulators without moments, the bulk modulus was typically 6% from the measured one (167 crystals), and the shear modulus 4%, mostly too high (57)."}, "notes": ["The constants are the independent ones, in Voigt's notation, with x along a and y in the plane of a and b.", "The first three moduli are a polycrystal's, as Hill's means of Reuss's and Voigt's bounds, and they give the sound speeds and the Debye temperature. The hydrostatic bulk modulus is a single crystal's, in the limit of zero pressure. The minimum conductivity is Cahill's estimate of what vibrations alone would carry in the same solid fully disordered, at high temperature, and isn't the crystal's.", "An elastically stable crystal can still have unstable vibrations.", "The remaining notes are on the crystal's structure and ground state.", "r²SCAN puts Cu's and Ag's filled d levels too high, so such a compound's gap is typically 0.6 to 1.1 eV too narrow, and can close."], "values": {"bulk_modulus_GPa": 83.7, "shear_modulus_GPa": 36.5, "young_modulus_GPa": 95.6, "poisson_ratio": 0.31, "elastically_stable": true, "elastic_constants_GPa": {"C11": 146, "C12": 42.6, "C13": 67.6, "C22": 137, "C23": 68.3, "C33": 113, "C44": 50.7, "C55": 48.6, "C66": 23.1, "C15": -0.8, "C25": -0.6, "C35": -0.3, "C46": -0.5}, "density_g_per_cm3": 4.41, "hydrostatic_bulk_modulus_GPa": 83.7, "bulk_modulus_bounds_GPa": [83.7, 83.7], "shear_modulus_bounds_GPa": [34.0, 39.0], "universal_anisotropy_index": 0.74, "bulk_over_shear_modulus": 2.29, "young_moduli_along_x_y_z_GPa": [106, 95.8, 63.1], "linear_compressibilities_along_x_y_z_per_TPa": [3.74, 4.07, 4.14], "longitudinal_sound_speed_km_per_s": 5.48, "transverse_sound_speed_km_per_s": 2.88, "mean_sound_speed_km_per_s": 3.22, "debye_temperature_K": 361, "minimum_lattice_thermal_conductivity_W_per_m_K": 0.89}, "structure": {"cell": {"a": 7.52, "b": 7.457, "c": 6.494, "beta": 125}, "sites": [["Cu", "4b", 0, 0.2341, 0], ["Zn", "2a", 0.4942, 0, 0.4802], ["Si", "2a", 0.9834, 0, 0.4815], ["Se", "2a", 0.3543, 0, 0.7406], ["S", "2a", 0.8759, 0, 0.7255], ["S", "4b", 0.3677, 0.2673, 0.2394]], "relaxed_in": "r²SCAN", "starting_structure": "a calculated one from the Open Quantum Materials Database"}, "ground_state": {"method": "r²SCAN", "program": "dft", "energy_above_hull_meV_per_atom": 10, "magnetic_order": "none"}, "run_times": {"this_property": ["r²SCAN relaxation in a fixed cell for the elastic constants, 9 runs (8 atoms, 128 k-points): from 20 s (4 steps) to 2.0 min (6 steps) on 4 vCPUs, summing to 7.4 min."]}}